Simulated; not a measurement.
{"formula": "Re4Xe3O10F14", "space_group": "P-1", "property": "band gap", "method": {"name": "HSE06, without phonons or spin–orbit coupling, but for the values that name the coupling", "program": "dft", "known_error": ""}, "notes": ["The change that spin–orbit coupling makes to the gap is from HSE06 made self-consistent with it.", "Coordinates of k are in the reciprocal axes of the conventional cell."], "values": {"band_gap_eV": 3.24, "gap_type": "direct", "valence_top_at": "zone-boundary point k = (0.5, 0, 0)", "conduction_bottom_at": "zone-boundary point k = (0.5, 0, 0)", "least_direct_gap_eV": 3.24, "band_gap_with_spin_orbit_eV": 3.21, "least_direct_gap_with_spin_orbit_eV": 3.21}, "structure": {"cell": {"a": 7.673, "b": 8.111, "c": 9.865, "alpha": 90.45, "beta": 71.07, "gamma": 61.31}, "sites": [["Re", "2i", 0.0245, 0.4883, 0.2559], ["Re", "2i", 0.438, 0.8174, 0.2064], ["Xe", "1a", 0, 0, 0], ["Xe", "2i", 0.3371, 0.8383, 0.6305], ["O", "2i", 0.0929, 0.3207, 0.1151], ["O", "2i", 0.175, 0.9829, 0.2612], ["O", "2i", 0.2248, 0.3787, 0.3165], ["O", "2i", 0.2523, 0.7676, 0.8222], ["O", "2i", 0.4894, 0.7082, 0.0411], ["F", "2i", 0.1207, 0.6282, 0.1379], ["F", "2i", 0.1419, 0.2722, 0.6092], ["F", "2i", 0.1729, 0.5609, 0.612], ["F", "2i", 0.2532, 0.35, 0.812], ["F", "2i", 0.4067, 0.6371, 0.3097], ["F", "2i", 0.4353, 0.9136, 0.3999], ["F", "2i", 0.4623, 0.0179, 0.8571]], "relaxed_in": "r²SCAN+rVV10", "starting_structure": "a calculated one from the Materials Project"}, "ground_state": {"method": "r²SCAN+rVV10", "program": "dft", "energy_above_hull_meV_per_atom": 136, "band_gap_eV": 2.07, "band_gap_with_spin_orbit_eV": 2.04, "magnetic_order": "none"}, "notes_on_the_results": {"notes": ["The valence bands are as high at the zone-boundary point k = (0, 0, 0.5), to within 0.01 eV."]}, "run_times": {"this_property": ["HSE06 single point with band energies (31 atoms, 3×3×3 k-mesh, bands at 7 k-points): 20 s on 32 vCPUs (AMD EPYC).", "HSE06 single point with band energies (31 atoms, 12 k-points, bands at 2 k-points): 39 s on 16 vCPUs (Intel Xeon).", "HSE06+SOC single point with band energies (31 atoms, 12 k-points, bands at 2 k-points): 3.3 min on 32 vCPUs (Intel Xeon).", "Together these used 2.1 vCPU-hours."]}}